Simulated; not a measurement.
{"formula": "ScMgPt4Ga2", "space_group": "P4/mmm", "property": "relaxed structure and formation energy", "method": {"name": "r²SCAN", "program": "our DFT code", "known_error": "On alloys and other crystals with few anions or none in our tests, it missed measured formation enthalpies by 0.05 eV per atom and volumes by 1.5% on average. Its competing phases and elements may have used any of our builds. Put on one zero, their energies agreed within 0.13 meV per atom in nine of ten, but about one magnetic run in fifty ended in another state."}, "notes": ["DFT took every step of the relaxation. No distortion of lower symmetry was looked for, except any that an order of spins or orbitals brings, so the crystal may be unstable against one.", "The values with spin–orbit coupling rest on a further run, with no atom moved. All the others leave it out. In our tests on six compounds, our DFT code and VASP differed by 0.01 eV per atom on average in the coupling's effect on the formation energy.", "The hull is built from a list of measured and predicted phases of these elements, in the same method. Most of those were relaxed by a learned potential and then loosely by DFT, which in a few left the potential's cell as it was.", "In our tests the cohesive energies of 22 transition metals missed by 0.4 eV per atom on average, and a compound carries its elements' errors in proportion.", "The states at the Fermi level are averaged over about 0.1 eV.", "A label such as Ga1 counts that element's sites, in the structure's order.", "The formation energy is relative to hcp Sc (ferromagnetic in r²SCAN, unlike the real metal; the moments lower that metal by about 40 meV per Sc atom), hcp Mg, fcc Pt and α-Ga.", "Our list of phases has no other structure of this formula, so none was compared."], "caution": "Some of these results are doubtful; see the notes after them.", "structure": {"cell": {"a": 4.654, "c": 5.75}, "sites": [["Sc", "1a", 0, 0, 0], ["Mg", "1d", 0.5, 0.5, 0.5], ["Pt", "4i", 0, 0.5, 0.2541], ["Ga", "1b", 0, 0, 0.5], ["Ga", "1c", 0.5, 0.5, 0]], "relaxed_in": "r²SCAN", "before_relaxation": {"source": "a calculated one from the Open Quantum Materials Database", "space_group": "P4/mmm", "cell": {"a": 4.487, "c": 6.347}, "sites": [["Sc", "1a", 0, 0, 0], ["Mg", "1d", 0.5, 0.5, 0.5], ["Pt", "4i", 0, 0.5, 0.2549], ["Ga", "1b", 0, 0, 0.5], ["Ga", "1c", 0.5, 0.5, 0]]}}, "values": {"formation_energy_eV_per_atom": -0.904, "energy_above_hull_meV_per_atom": 74, "cohesive_energy_eV_per_atom": 5.17, "band_gap_eV": 0.0, "states_at_fermi_level_per_eV_per_atom": 0.28, "unenhanced_sommerfeld_coefficient_mJ_per_K2_per_mol_of_atoms": 0.65, "density_g_per_cm3": 13.19, "volume_Å3_per_atom": 15.57, "magnetic_order": "none", "formation_energy_with_spin_orbit_eV_per_atom": -0.866, "band_gap_with_spin_orbit_eV": 0.0, "states_at_fermi_level_with_spin_orbit_per_eV_per_atom": 0.27, "dimensions_of_bonding": 3, "is_polar": false, "nearest_neighbours_Å": {"Mg–Pt": 2.72, "Pt–Ga": 2.72, "Sc–Pt": 2.75}, "neighbours": {"Sc": "8 Pt at 2.75 Å and 2 Ga at 2.88 Å", "Mg": "8 Pt at 2.72 Å and 2 Ga at 2.88 Å", "Pt": "2 Mg at 2.72 Å, 4 Ga (2 at 2.72 and 2 at 2.75 Å), 2 Sc at 2.75 Å and 2 Pt at 2.83 and 2.92 Å", "Ga1": "8 Pt at 2.72 Å and 2 Sc at 2.88 Å", "Ga2": "8 Pt at 2.75 Å and 2 Mg at 2.88 Å"}, "lowest_mixture_of_other_formulas": [{"formula": "ScPt3Ga2", "space_group": "P6_3/mmc", "share_of_atoms": 0.585, "formation_energy_eV_per_atom": -1.0, "structure_is_by_analogy": true}, {"formula": "Mg5Pt6Ga", "space_group": "Immm", "share_of_atoms": 0.3, "formation_energy_eV_per_atom": -0.889, "structure_is_from": "Alexandria"}, {"formula": "Sc4Pt7Ga6", "space_group": "Im-3m", "share_of_atoms": 0.085, "formation_energy_eV_per_atom": -1.093, "structure_is_from": "Alexandria"}, {"formula": "ScPt3", "space_group": "Pm-3m", "share_of_atoms": 0.03, "formation_energy_eV_per_atom": -1.119, "structure_is_from": "the Materials Project"}], "energy_above_that_mixture_meV_per_atom": 74, "lower_form_from_a_second_start": {"space_group": "P4/mmm", "cell": {"a": 4.061, "c": 7.473}, "sites": [["Sc", "1a", 0, 0, 0], ["Mg", "1d", 0.5, 0.5, 0.5], ["Pt", "4i", 0, 0.5, 0.2538], ["Ga", "1b", 0, 0, 0.5], ["Ga", "1c", 0.5, 0.5, 0]]}}, "notes_on_the_results": {"notes": ["Started from a learned potential's guess instead, DFT relaxes the crystal into another form, with space group P4/mmm and 15.40 Å³ per atom, which is 3 meV per atom lower.", "Neighbours in that form: Sc has 8 Pt at 2.78 Å and 4 Ga at 2.87 Å [cuboctahedron]. Mg has 8 Pt at 2.74 Å and 4 Ga at 2.87 Å [cuboctahedron]. Pt has 2 Mg at 2.74 Å, 4 Ga (2 at 2.74 and 2 at 2.78 Å), 2 Sc at 2.78 Å and 4 Pt at 2.87 Å [cuboctahedron]. Ga1 has 8 Pt at 2.74 Å and 4 Mg at 2.87 Å [cuboctahedron]. Ga2 has 8 Pt at 2.78 Å and 4 Sc at 2.87 Å [cuboctahedron].", "The other values and the later notes are of the crystal, and not of that form.", "No lower state came from starting with parallel spins."]}, "run_times": {"relaxation_and_ground_state": ["The learned potential PET-MAD, first guess at the structure, which DFT may not use (8 atoms): 12 s on 4 vCPUs (Intel Xeon).", "Our DFT code, r²SCAN single point, 10 runs (8 atoms): from 6 s (72 k-points, spin-polarised) to 17 s (720 k-points) on 4 vCPUs (AMD EPYC), summing to 98 s.", "Our DFT code, r²SCAN relaxation, 4 runs (8 atoms): from 6 s (108 k-points, 2 steps) to 14 s (294 k-points, 5 steps) on 4 vCPUs (AMD EPYC), summing to 44 s.", "Our DFT code, r²SCAN relaxation (8 atoms, 720 k-points, 4 steps): 5 s on 16 vCPUs (AMD EPYC).", "Our DFT code, r²SCAN single point with band energies (8 atoms, 360 k-points, bands at 174 k-points): 15 s on 4 vCPUs (AMD EPYC).", "Our DFT code, r²SCAN single point with density of states (8 atoms, 245 k-points, 1,960-point k-mesh for the density of states): 14 s on 4 vCPUs (AMD EPYC).", "Our DFT code, r²SCAN+SOC single point with density of states (8 atoms, 245 k-points, 1,960-point k-mesh for the density of states): 21 s on 16 vCPUs (AMD EPYC).", "Together these used 19 vCPU-minutes."]}}